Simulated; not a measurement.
{"material": "amorphous Fe₈₄Sn₁₆", "nominal_atomic_percent": {"Fe": 84.0, "Sn": 16.0}, "how_its_cells_were_made": "The learned potential PET-OMat-S 1.0 cooled 4 melts of about 100 atoms (starting temperature 1300 to 1600 K) at 11 to 37 K/ps, with its pressure corrected to DFT's, to 45% of their starting temperature, and then to 300 K in a few ps. VASP, in r²SCAN at one k-point, with collinear spin from a ferromagnetic start, then relaxed each glass's atoms and volume at 0 K. So fast a quench leaves more disorder than a real glass has, and the composition may really crystallise or unmix.", "cell": "Number 2 of 4. One cell's values scatter about the glass's.", "atoms_in_the_cell": {"Fe": 84, "Sn": 16}, "structure": {"method": "A learned potential's quench, relaxed in r²SCAN by VASP.", "cubic_cell_side_angstrom": 11.175, "positions_angstrom": {"Fe": [[5.56, 0.05, 8.33], [8.1, 2.64, 6.3], [7.09, 1.54, 4.05], [8.15, 7.65, 9.29], [9.59, 6.06, 10.74], [9.1, 9.32, 5.18], [10.41, 8.3, 9.83], [2.12, 5.58, 1.33], [5.09, 3.04, 3.67], [0.78, 9.59, 0.98], [0.99, 5.69, 3.48], [3.35, 9.59, 8.64], [8.46, 1.76, 10.6], [5.09, 9.24, 6.53], [0.38, 6.54, 6.0], [1.34, 1.96, 4.93], [2.9, 3.35, 9.27], [5.65, 4.35, 10.72], [8.24, 4.02, 0.29], [3.46, 5.59, 10.35], [3.16, 3.78, 6.32], [7.28, 6.28, 0.28], [1.67, 7.71, 10.32], [7.75, 5.14, 9.17], [9.67, 3.56, 9.4], [1.77, 3.17, 1.05], [6.59, 7.73, 2.29], [8.77, 8.82, 2.82], [4.71, 0.13, 3.65], [9.97, 9.85, 7.6], [1.31, 0.79, 0.65], [9.44, 7.56, 6.98], [10.53, 2.45, 0.57], [4.81, 4.66, 8.19], [1.98, 1.82, 7.22], [0.43, 3.29, 3.07], [9.03, 0.12, 3.59], [4.43, 2.12, 7.74], [0.26, 8.94, 5.72], [3.76, 6.19, 2.99], [10.66, 6.16, 8.56], [5.74, 6.56, 9.68], [3.77, 1.75, 5.16], [10.82, 0.08, 5.34], [5.83, 3.05, 6.06], [5.99, 0.59, 6.03], [4.07, 8.16, 10.52], [11.05, 9.71, 3.33], [2.0, 10.69, 4.71], [7.55, 3.99, 4.33], [7.47, 9.49, 7.07], [8.43, 0.31, 6.01], [3.05, 0.75, 9.14], [2.78, 3.97, 3.73], [4.1, 4.05, 1.52], [3.62, 11.09, 6.67], [2.75, 1.65, 2.85], [4.04, 7.38, 8.09], [5.23, 10.62, 10.64], [6.37, 4.97, 2.24], [9.89, 2.31, 4.68], [6.75, 9.9, 4.52], [2.69, 7.96, 1.49], [8.77, 8.31, 0.49], [10.34, 7.4, 4.15], [2.54, 10.4, 2.42], [2.63, 8.58, 6.31], [9.9, 4.91, 4.09], [6.45, 8.54, 11.17], [2.69, 6.27, 5.18], [1.62, 8.08, 3.81], [1.3, 10.66, 7.15], [0.87, 8.22, 8.02], [10.55, 4.67, 1.47], [0.82, 4.23, 5.48], [4.66, 9.32, 1.58], [0.27, 0.89, 2.91], [5.84, 8.9, 8.85], [8.69, 6.03, 2.22], [4.9, 6.52, 0.92], [0.82, 2.04, 9.67], [2.95, 10.17, 0.0], [0.56, 3.69, 7.85], [8.98, 2.97, 2.49]], "Sn": [[2.15, 5.75, 7.82], [0.76, 10.44, 9.64], [0.77, 4.74, 10.37], [3.88, 1.7, 0.23], [6.9, 10.58, 1.9], [5.14, 5.32, 5.09], [9.44, 4.79, 6.73], [7.79, 6.93, 4.56], [6.83, 2.62, 8.68], [8.05, 10.39, 9.61], [6.59, 6.86, 7.22], [11.07, 7.29, 1.53], [6.49, 2.37, 1.46], [9.78, 11.04, 0.98], [4.22, 8.66, 4.1], [10.28, 1.44, 7.62]]}}, "density": {"method": "The volume that VASP's r²SCAN gave after the learned potential's quench.", "known_error": "Against 31 measured amorphous metals it was 3% high on average, and its root-mean-square error in a change was 9%.", "g_per_cm3": 7.84}}